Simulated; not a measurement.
{"formula": "K2AgCu2Cl6", "space_group": "C2/m", "property": "relaxed structure and formation energy", "method": {"name": "r²SCAN+U+rVV10 (U = 3 eV on Cu)", "program": "dft", "known_error": "On oxides, oxysalts and halides of mono- and divalent Cu in our tests, each left out of the fit of its elements' energies, it missed measured formation enthalpies by 0.02 eV per atom on average. Its competing phases and elements may have used any of our builds. Put on one zero, their energies agreed within 0.13 meV per atom in nine of ten, but about one magnetic run in fifty ended in another state."}, "notes": ["A learned potential took the relaxation's first steps, and DFT finished it. No distortion of lower symmetry was looked for, except any that an order of spins or orbitals brings, so the crystal may be unstable against one.", "The hull is built from a list of measured and predicted phases of these elements, in the same method. Most of those were relaxed by a learned potential and then loosely by DFT, which in a few left the potential's cell as it was.", "The energies of the metals with a U, and of O₂, F₂ and Cl₂, each have a shift that is fitted to measured formation enthalpies.", "The states at the Fermi level are averaged over about 0.1 eV.", "A label such as Cl1 counts that element's sites, in the structure's order.", "The formation energy is relative to bcc K, fcc Ag, Cu's fitted energy and Cl₂'s fitted energy.", "Our list of phases has no other structure of this formula, so none was compared."], "caution": "Some of these results are doubtful; see the notes after them.", "structure": {"cell": {"a": 12.971, "b": 6.902, "c": 6.859, "beta": 117.29}, "sites": [["K", "4i", 0.2312, 0, 0.6959], ["Ag", "2a", 0, 0, 0], ["Cu", "4i", 0.4411, 0, 0.2855], ["Cl", "4i", 0.2531, 0, 0.1665], ["Cl", "8j", 0.0523, 0.2508, 0.2953]], "relaxed_in": "r²SCAN+U+rVV10 (U = 3 eV on Cu)", "before_relaxation": {"source": "a calculated one from the Alexandria database", "space_group": "C2/m", "cell": {"a": 13.212, "b": 7.032, "c": 7.302, "beta": 118}, "sites": [["K", "4i", 0.2254, 0, 0.6991], ["Ag", "2a", 0, 0, 0], ["Cu", "4i", 0.4507, 0, 0.2799], ["Cl", "4i", 0.2647, 0, 0.1614], ["Cl", "8j", 0.0586, 0.2502, 0.2949]]}}, "values": {"formation_energy_eV_per_atom": -1.22, "energy_above_hull_meV_per_atom": 58, "band_gap_eV": 0.0, "states_at_fermi_level_per_eV_per_atom": 0.24, "unenhanced_sommerfeld_coefficient_mJ_per_K2_per_mol_of_atoms": 0.56, "density_g_per_cm3": 3.2, "volume_Å3_per_atom": 24.81, "magnetic_order": "none", "dimensions_of_bonding": 3, "is_polar": false, "nearest_neighbours_Å": {"Cu–Cl": 2.19, "Ag–Cl": 2.51, "K–Cl": 3.11}, "neighbours": {"K": "8 Cl at 3.11 to 3.77 Å and 1 Cu at 3.70 Å [2 more Cl at 4.09 Å]", "Ag": "6 Cl (4 at 2.51 and 2 at 2.94 Å) [AgCl₆ octahedron, uneven bonds, angles 81 to 99°]", "Cu": "3 Cl (1 at 2.19 and 2 at 2.23 Å) and 1 Cu at 2.62 Å [CuCl₃, with angles of 101 and 127°]", "Cl1": "1 Cu at 2.19 Å, 1 Ag at 2.94 Å and 4 K (1 at 3.11, 2 at 3.56 and 1 at 3.77 Å)", "Cl2": "1 Cu at 2.23 Å, 1 Ag at 2.51 Å (Cu–Cl–Ag 125°) and 2 K at 3.18 and 3.27 Å"}, "lowest_mixture_of_other_formulas": [{"formula": "KCuCl3", "space_group": "P2_1/c", "share_of_atoms": 0.455, "formation_energy_eV_per_atom": -1.373, "structure_is_from": "the Materials Project"}, {"formula": "K2CuCl3", "space_group": "Pnma", "share_of_atoms": 0.273, "formation_energy_eV_per_atom": -1.749, "structure_is_from": "the Materials Project"}, {"formula": "AgCl", "space_group": "Fm-3m", "share_of_atoms": 0.182, "formation_energy_eV_per_atom": -0.617, "structure_is_from": "the Materials Project"}, {"formula": "CuCl", "space_group": "F-43m", "share_of_atoms": 0.091, "formation_energy_eV_per_atom": -0.718, "structure_is_from": "the Materials Project"}], "energy_above_that_mixture_meV_per_atom": 58}, "notes_on_the_results": {"notes": ["Through its 6 Cl, Ag shares corners with 6 Cu. Through its 3 Cl, Cu shares corners with 3 Ag. That count leaves out K.", "No lower state came from starting with parallel or opposed spins.", "Occupations of the d shells' natural orbitals, out of 1 for each spin, with U = 3 eV on Cu: Cu, 1.00 × 2, 0.99, 0.97, 0.94 in both spins.", "Its Fermi level lies about 0.4 eV below a gap of about 2.5 eV, with 1 hole between them for every 11 atoms.", "The crystal comes out as a metal with its U, which suits insulators: a U favours moments, and an order of charges or orbitals that would open a gap can be missed."]}, "run_times": {"relaxation_and_ground_state": ["The learned potential PET-MAD, first guess at the structure, which DFT may not use (11 atoms): 11 s on 4 vCPUs (Intel Xeon).", "r²SCAN+U+rVV10 single point, 3 runs (11 atoms): from 17 s (120 k-points, light settings) to 21 s (32 k-points, spin-polarised) on 4 vCPUs (Intel Xeon), summing to 56 s.", "r²SCAN+U+rVV10 single point, 14 runs: from 7 s (11 atoms, 128 k-points, light settings) to 30 s (22 atoms, 60 k-points, spin-polarised, light settings) on 16 vCPUs, summing to 4.2 min.", "r²SCAN+U+rVV10 relaxation, 2 runs (11 atoms, 144 k-points, spin-polarised, 7 steps): 30 to 35 s each on 16 vCPUs (Intel Xeon).", "r²SCAN+U+rVV10 single point with band energies (11 atoms, 336 k-points, bands at 242 k-points): 26 s on 16 vCPUs (Intel Xeon).", "Together these used 96 vCPU-minutes."]}}